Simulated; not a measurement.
{"formula": "KAgMnBr5", "space_group": "C2/c", "property": "magnetic ground state among collinear orders", "method": {"name": "r²SCAN+U+rVV10 (U = 1.7 eV on Mn)", "program": "dft", "known_error": "On oxides and halides with a U in our tests, it told rightly whether a magnet has a net moment or is an antiferromagnet in 158 of 184, missed measured ordered moments by 0.3 μB on average, and gave an order to 10 of 11 that really have none. Its competing phases and elements may have used any of our builds. Put on one zero, their energies agreed within 0.13 meV per atom in nine of ten, but about one magnetic run in fifty ended in another state."}, "notes": ["The moments are spins alone, and a site's is that within a sphere whose radius is about 0.4 of its atom's shortest bond.", "A label such as Br3 counts that element's sites, in the structure's order."], "caution": "Some of these results are doubtful; see the notes after them.", "structure": {"cell": {"a": 8.834, "b": 12.707, "c": 9.49, "beta": 111.28}, "sites": [["K", "4e", 0, 0.339, 0.25], ["Ag", "4a", 0, 0, 0], ["Mn", "4e", 0, 0.6715, 0.25], ["Br", "4e", 0, 0.0774, 0.25], ["Br", "8f", 0.1124, 0.2153, 0.6006], ["Br", "8f", 0.184, 0.4479, 0.951]], "relaxed_in": "r²SCAN+U+rVV10 (U = 1.7 eV on Mn)", "starting_structure": "a calculated one from the Alexandria database"}, "values": {"magnetic_order": "antiferromagnetic", "kind_of_order_is_decided_in_this_method": true, "net_moment_μB_per_formula_unit": 0.0, "site_moments_μB": {"Ag": [0.16, -0.16], "Mn": [4.34, -4.34], "Br3": [0.04, -0.04]}, "list_of_orders": [{"order": "the ground state's order (spins opposed in half of the Mn–Mn pairs at 5.55 Å and all at 6.44 Å)", "energy_meV_per_magnetic_atom": -16.7}, {"order": "parallel spins", "energy_meV_per_magnetic_atom": 0}, {"order": "spins opposed in all of the Mn–Mn pairs at 5.55 Å and none at 6.44 Å", "energy_meV_per_magnetic_atom": 4.4}, {"order": "spins opposed in all of the Mn–Mn pairs at 5.55 Å and all at 6.44 Å", "energy_meV_per_magnetic_atom": 6.4}]}, "ground_state": {"method": "r²SCAN+U+rVV10", "program": "dft", "energy_above_hull_meV_per_atom": 70}, "notes_on_the_results": {"notes": ["By their coarse meshes of k-points, the list's energies can be several meV off.", "Spins are opposed in half of the Mn–Mn pairs at 5.55 Å and in all at 6.44 Å. The spins form (110) layers 2.4 to 4.5 Å apart, two up and two down.", "This is the lowest state found from 11 collinear starts. The list's distances and energies, per Mn, are from rougher runs with fewer k-points, on the structure relaxed from parallel spins. With the full k-points, and relaxed only where that promised a gain, this state lies 16.8 meV per Mn below parallel spins. Relaxing this order promised next to no gain, so its structure is the one to which the parallel start relaxed. The list leaves out further states, from +10.8 up.", "The electrons with a U may settle in several states, and this is the lowest that a search found in this cell.", "The crystal comes out as a metal with its U, which suits insulators: a U favours moments, and an order of charges or orbitals that would open a gap can be missed."]}}